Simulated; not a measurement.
{"material": "amorphous Mo₅₉Ta₂₉Ni₁₂", "nominal_atomic_percent": {"Mo": 59.0, "Ni": 12.0, "Ta": 29.0}, "how_its_cells_were_made": "The learned potential PET-MAD-S 1.6 cooled 6 melts of about 100 atoms (starting temperature 2200 to 2600 K) at 18 to 21 K/ps, with its pressure corrected to DFT's, to 45% of their starting temperature, and then to 300 K in a few ps. VASP, in r²SCAN at one k-point, without spin, then relaxed each glass's atoms and volume at 0 K. So fast a quench leaves more disorder than a real glass has, and the composition may really crystallise or unmix.", "cell": "Number 6 of 6. One cell's values scatter about the glass's.", "atoms_in_the_cell": {"Mo": 60, "Ni": 12, "Ta": 30}, "structure": {"method": "A learned potential's quench, relaxed in r²SCAN by VASP.", "cubic_cell_side_angstrom": 11.802, "positions_angstrom": {"Mo": [[4.51, 5.96, 3.24], [1.39, 4.96, 11.54], [7.42, 1.56, 1.34], [5.21, 11.42, 2.52], [7.95, 3.06, 6.37], [9.53, 8.58, 2.51], [3.95, 3.26, 3.31], [7.75, 4.2, 9.04], [3.73, 2.47, 8.81], [10.22, 5.15, 7.66], [2.21, 4.11, 7.34], [5.68, 3.16, 10.78], [7.02, 9.05, 2.05], [11.43, 0.52, 8.67], [6.42, 11.11, 0.24], [2.84, 8.97, 8.65], [3.15, 6.86, 7.29], [8.58, 6.15, 0.92], [0.85, 7.46, 10.7], [11.12, 11.05, 2.71], [3.48, 4.93, 9.81], [9.78, 2.78, 8.97], [0.33, 9.59, 9.37], [0.07, 9.26, 0.97], [6.23, 4.21, 1.82], [10.3, 7.65, 8.19], [11.47, 2.4, 11.16], [4.64, 2.57, 6.23], [0.93, 3.18, 9.21], [3.83, 7.3, 10.87], [10.18, 10.05, 4.81], [5.6, 7.01, 1.29], [11.45, 6.77, 1.17], [2.92, 0.95, 2.69], [5.07, 0.83, 10.39], [1.18, 0.36, 1.06], [1.91, 1.38, 7.12], [2.52, 10.03, 2.54], [8.39, 6.44, 9.73], [5.47, 7.34, 8.85], [8.93, 10.68, 0.41], [3.5, 9.61, 6.0], [2.69, 7.65, 4.56], [5.94, 9.23, 7.12], [5.78, 10.51, 4.79], [11.58, 0.37, 5.89], [1.49, 10.83, 4.66], [3.75, 0.48, 5.04], [1.97, 0.24, 9.8], [9.37, 4.74, 5.23], [4.84, 8.61, 3.39], [9.48, 10.29, 9.39], [10.15, 1.59, 1.5], [1.58, 5.4, 3.05], [1.0, 6.2, 8.57], [8.53, 3.76, 11.65], [9.88, 7.54, 5.48], [4.6, 10.04, 10.11], [10.38, 6.02, 3.38], [5.31, 7.21, 5.7]], "Ni": [[0.3, 1.3, 3.46], [1.53, 10.79, 7.42], [8.08, 11.36, 5.3], [7.65, 8.83, 4.78], [11.21, 3.56, 3.8], [6.34, 0.55, 6.43], [7.84, 8.49, 8.72], [3.71, 11.66, 0.42], [4.91, 1.99, 1.25], [8.55, 9.69, 6.9], [10.84, 10.19, 7.27], [4.58, 9.3, 0.85]], "Ta": [[11.17, 2.86, 6.59], [5.38, 4.75, 7.74], [6.28, 4.5, 4.86], [9.57, 1.51, 4.37], [0.77, 8.51, 6.55], [2.77, 2.3, 11.38], [6.83, 8.44, 11.08], [8.18, 11.23, 2.91], [0.53, 5.74, 5.69], [10.71, 5.29, 10.41], [3.81, 4.69, 0.83], [10.8, 4.3, 1.32], [6.2, 5.59, 11.0], [1.33, 3.01, 1.89], [6.4, 1.7, 3.97], [8.47, 3.72, 2.94], [11.24, 11.43, 11.26], [6.58, 1.93, 8.4], [9.05, 0.55, 7.41], [9.89, 8.22, 11.1], [7.67, 6.52, 6.82], [7.52, 6.63, 3.58], [0.29, 8.31, 3.63], [8.56, 1.11, 10.58], [4.23, 11.62, 7.72], [6.93, 10.91, 9.07], [2.57, 7.43, 1.5], [3.47, 5.04, 5.37], [2.3, 9.8, 11.43], [1.73, 2.83, 4.82]]}}, "density": {"method": "The volume that VASP's r²SCAN gave after the learned potential's quench.", "known_error": "Against 31 measured amorphous metals it was 3% high on average, and its root-mean-square error in a change was 9%.", "g_per_cm3": 12.0}, "resistivity": {"method": "Calculated by the Kubo–Greenwood formula, in r²SCAN without spin, by our plane-wave PAW DFT code, at 500 eV on a shifted 3×3×3 mesh. The formula's delta function is broadened to a half-width of 0.1 eV at 1/e of its height. The conductivity is averaged over the axes. The structure is VASP's relaxed one, with no thermal motion, so the temperature enters only by the Fermi function. Spin–orbit coupling, localisation beyond the cell, and a real sample's impurities, voids and surfaces are left out.", "known_error": "It narrowly missed our bar on 93 measured amorphous metals with under 40% of Mn, Fe and Co. It was about 10% low on average, and the root-mean-square error of the logarithm was 26% (32% among films), against 53% for one constant. By a split made afterwards, the 71 that are based on transition metals give 21% against 28%, with 83% of clearly different pairs in the right order, where our bar is 85%. All ten that measure over 300 µΩ cm came out at 0.4 to 0.7 of that. Only one of the 93 held nitrogen, and none was a boride or phosphide of an early transition metal.", "cautions": ["Some of these results are doubtful; see the notes after them."], "at_300_k_microohm_cm": 116.0, "at_other_broadenings_microohm_cm": {"0.05 eV": 121.0, "0.2 eV": 114.0, "0.4 eV": 112.0}, "notes_on_the_results": {"cautions": ["In this cell, Bragg reflections are stronger than in most of our glasses, and such partial order can lower the resistivity.", "Among the checked alloys that were calculated at 100 to 200 µΩ cm, one constant did as well as this method (22%), so a small difference from another such alloy may not be real."]}}, "density_of_states": {"method": "Our sums over the same levels, in r²SCAN without spin, by our plane-wave PAW DFT code, each broadened by exp(−x²/s²) with s = 0.15 eV, and counting both spins.", "known_error": "It wasn't checked against measurements. A measured Sommerfeld coefficient is larger than the bare one, by the electrons' coupling to vibrations and spins.", "at_the_fermi_level_per_ev_and_atom": 0.85}, "run_times": ["r²SCAN ground state and Kubo–Greenwood sums in our DFT code (102 atoms): 378 s on 16 vCPUs (AMD EPYC)."]}